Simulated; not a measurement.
{"formula": "Ba2SrTi3O9", "space_group": "Cmm2", "property": "surface energy and band edges", "of": {"face": "(1 1 0)", "termination": "half a plane of SrO, with TiO2 at 0.87 Å beneath it as cut"}, "method": {"name": "r²SCAN on a slab, with HSE06 for the band edges that are marked so", "program": "dft", "known_error": "In our tests on ten faces, ionisation energies were on average 0.4 eV off in HSE06 and 0.8 in r²SCAN, and up to 1.1 and 1.7 too low (MgO), and seven faces' affinities 0.3 and 0.4 eV off on average, and up to 0.9 and 1.2; the surface energy is untested."}, "notes": ["The cut leaves half of one plane on each side, and a face that ends in a whole plane can have very different values.", "The slab is bare and stoichiometric. A learned potential (PET-OMat) chose its cut and starting positions, from which r²SCAN relaxed it, with its middle held. A reconstruction may have been missed.", "The remaining notes are on the crystal's structure and ground state.", "The gap in r²SCAN is typically 20 to 30% too narrow, by our tests."], "caution": "Some of these results are doubtful; see the notes after them.", "structure": {"cell": {"a": 5.593, "b": 16.755, "c": 4.038}, "sites": [["Ba", "4e", 0, 0.333, 0], ["Sr", "2a", 0, 0, 0.0118], ["Ti", "2b", 0, 0.5, 0.5161], ["Ti", "4e", 0, 0.1647, 0.5159], ["O", "2b", 0, 0.5, 0.971], ["O", "4c", 0.25, 0.25, 0.4844], ["O", "4e", 0, 0.1629, 0.9717], ["O", "8f", 0.2469, 0.0817, 0.4788]], "relaxed_in": "r²SCAN", "starting_structure": "a calculated one from the Materials Project", "slab": {"atoms": 90, "thickness_A": 15.9, "surface_cell": {"a": 8.08, "b": 8.83, "gamma": 90.0}}}, "values": {"surface_energy_J_per_m2": 1.17, "ionisation_energy_eV": 5.55, "electron_affinity_eV": 3.31, "ionisation_energy_hse06_eV": 6.27, "electron_affinity_hse06_eV": 2.95, "gap_at_face_eV": 2.24, "tensile_surface_stress_averaged_over_directions_N_per_m": -0.5, "outer_atoms_move_out_from_slab_middle_A": {"Sr": -0.26, "O": 0.03}}, "ground_state": {"method": "r²SCAN", "program": "dft", "energy_above_hull_meV_per_atom": 6, "magnetic_order": "none"}, "notes_on_the_results": {"notes": ["Relaxing moves O atoms by up to 1.4 Å, so the values are of a face that has rearranged, and may no longer end as it was cut.", "The cut breaks 16.8 Sr–O (2.71 to 2.90 Å), 11.2 Ba–O (2.78 to 2.87 Å) and 8.4 Ti–O (1.97 to 2.00 Å) bonds per nm², for the two new faces together."]}, "run_times": {"this_property": ["The learned potential PET-OMat, first guess at the structure, which DFT may not use (15 atoms): 12 s on 4 vCPUs (Intel Xeon).", "The learned potential PET-OMat, screening and relaxations of candidate slabs, 4 runs (at most 128 atoms): from 81 s (1 face) to 10 min (13 faces) on 16 vCPUs (AMD EPYC), summing to 18 min.", "r²SCAN relaxation in a fixed cell, 6 runs (cell with vacuum): from 39 s (60 atoms, 4 k-points, 8 steps) to 2.3 min (150 atoms, 4 k-points, 9 steps) on 16 vCPUs (AMD EPYC), summing to 6.5 min.", "r²SCAN single point, 8 runs (cell with vacuum): from 18 s (60 atoms, 4 k-points) to 85 s (150 atoms, 6 k-points) on 16 vCPUs (AMD EPYC), summing to 5.6 min.", "r²SCAN single point, 4 runs: from 23 s (30 atoms, 36 k-points) to 54 s (60 atoms, 6 k-points, cell with vacuum) on 4 vCPUs (AMD EPYC), summing to 2.2 min.", "r²SCAN single point with band energies, 3 runs (cell with vacuum): from 84 s (90 atoms, 9 k-points, bands at 16 k-points) to 3.4 min (150 atoms, 6 k-points, bands at 17 k-points) on 16 vCPUs (AMD EPYC), summing to 6.6 min.", "r²SCAN single point with band energies, 2 runs (15 atoms, bands at 1 k-point): 10 s (40 k-points) and 13 s (48 k-points) on 4 vCPUs (AMD EPYC).", "HSE06 single point with band energies (15 atoms, 48 k-points, bands at 9 k-points): 30 s on 16 vCPUs (AMD EPYC).", "HSE06 single point, 2 runs (60 atoms, cell with vacuum): 65 s (6 k-points) and 89 s (4 k-points) on 16 vCPUs (AMD EPYC).", "Together these used 11 vCPU-hours.", "These runs were for 3 cuts of its faces together."]}}